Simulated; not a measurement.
{"formula": "CdAl2Te2Se2", "space_group": "P1", "property": "Bader charges", "method": {"name": "r²SCAN+rVV10, with Bader's analysis of the density", "program": "our DFT code", "known_error": "In our tests on over 100 crystals, our DFT code's and VASP's mean charges of an element differed by 0.01 e in the median, and by about 0.3 e at most, in perchlorates, where our DFT code's match a calculation with all the electrons."}, "notes": ["A Bader charge is not an oxidation state: in a salt it's usually smaller, and in an alloy it also counts how the atoms share the space.", "Our own script averages the atoms' charges, and gives any maximum of the density on a bond between two like atoms of a non-metal or metalloid to those atoms.", "The values leave out spin–orbit coupling.", "The remaining notes are on the crystal's structure and ground state.", "The gap in r²SCAN+rVV10 is typically 20 to 30% too narrow, by our tests."], "values": {"mean_charges_e": {"Cd": 0.7, "Al": 2.11, "Te": -1.14, "Se": -1.32}, "mean_basin_volumes_Å3": {"Cd": 22.6, "Al": 7.4, "Te": 44.7, "Se": 37.8}}, "structure": {"cell": {"a": 5.953, "b": 6.022, "c": 6.965, "alpha": 114.32, "beta": 114.47, "gamma": 90.21}, "sites": [["Cd", "1a", 0, 0, 0], ["Al", "1a", 0.5025, 0.4677, 0.0066], ["Al", "1a", 0.7276, 0.2385, 0.5041], ["Te", "1a", 0.1347, 0.5877, 0.7221], ["Te", "1a", 0.8833, 0.8513, 0.2861], ["Se", "1a", 0.3962, 0.3838, 0.2713], ["Se", "1a", 0.5955, 0.1207, 0.7388]], "relaxed_in": "r²SCAN+rVV10", "starting_structure": "a calculated one from the Open Quantum Materials Database"}, "ground_state": {"method": "r²SCAN+rVV10", "program": "our DFT code", "energy_above_hull_meV_per_atom": 18, "magnetic_order": "none"}, "run_times": {"this_property": ["Our DFT code, r²SCAN+rVV10 single point with Bader charges (7 atoms, 216 k-points): 28 s on 16 vCPUs (Intel Xeon)."]}}